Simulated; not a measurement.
{"formula": "Mn6O7F5", "space_group": "P1", "property": "refractive index and optical absorption", "method": {"name": "r²SCAN+U by independent particles, moved to HSE06's gap, without excitons, local fields, phonons or spin–orbit coupling", "program": "dft", "known_error": "We have no test on magnets, and in our tests on 54 other crystals with direct gaps over 1.2 eV, it missed the refractive index measured below the gap by 3% on average."}, "notes": ["HSE06 can hold up moments and open a false gap in a compound that is really a metal, as many with one d electron or a mixed valence are.", "The onsets share the error of HSE06's gap. In our tests on 44 magnetic insulators of 3d metals, HSE06 missed the measured gap, mostly an edge of absorption, by 0.7 eV on average, and was usually too wide.", "The remaining notes are on the crystal's structure and ground state.", "In our tests on oxides, the gap in r²SCAN with a U missed measured ones by 0.5 eV on average, and was about as often too wide as too narrow.", "r²SCAN+U can choose the wrong magnetic order, or give one to a crystal that really has none."], "caution": "Some of these results are doubtful; see the notes after them.", "structure": {"cell": {"a": 4.584, "b": 4.595, "c": 9.072, "alpha": 91.2, "beta": 90.35, "gamma": 93.6}, "sites": [["Mn", "1a", 0, 0, 0], ["Mn", "1a", 0.0143, 0.9887, 0.6501], ["Mn", "1a", 0.4796, 0.5203, 0.5031], ["Mn", "1a", 0.5072, 0.4966, 0.8282], ["Mn", "1a", 0.5322, 0.4659, 0.1527], ["Mn", "1a", 0.9782, 0.9592, 0.3267], ["O", "1a", 0.1868, 0.7972, 0.4918], ["O", "1a", 0.2967, 0.3163, 0.6586], ["O", "1a", 0.3264, 0.2856, 0.9925], ["O", "1a", 0.6777, 0.6661, 0.3313], ["O", "1a", 0.6837, 0.7064, 0.6559], ["O", "1a", 0.7138, 0.6884, 0.9857], ["O", "1a", 0.8197, 0.1609, 0.1678], ["F", "1a", 0.1917, 0.8102, 0.8351], ["F", "1a", 0.2183, 0.7593, 0.1654], ["F", "1a", 0.2806, 0.2849, 0.3423], ["F", "1a", 0.7627, 0.2173, 0.4938], ["F", "1a", 0.8228, 0.187, 0.8085]], "relaxed_in": "r²SCAN+U (U = 1.7 eV on Mn)", "starting_structure": "a calculated one from the Materials Project"}, "values": {"refractive_index_at_long_wavelengths": 2.55, "electronic_permittivity": 6.51, "refractive_index_at_589_nm": 2.39, "refractive_index_at_589_nm_by_polarisation": {"at 42° from b": 2.12, "at 22° from c": 2.41, "at 47° from a": 2.83}, "birefringence_at_long_wavelengths": 0.193, "birefringence_at_589_nm": 0.712, "abbe_number": null, "onset_of_direct_absorption_at_1_per_μm_eV": 1.46, "onset_above_band_gap_eV": 0.41, "onset_of_direct_absorption_at_10_per_μm_eV": 1.46, "direct_absorption_at_589_nm_per_μm": 20, "efficiency_of_an_ideal_solar_cell_0.5_μm_thick_by_direct_absorption_percent": 21.0}, "ground_state": {"method": "r²SCAN+U", "program": "dft", "energy_above_hull_meV_per_atom": 51, "magnetic_order": "antiferromagnetic", "kind_of_order_is_decided_in_this_method": false}, "notes_on_the_results": {"notes": ["Every transition is moved up by 0.95 eV, which makes the least direct gap 1.46 eV, as in HSE06. The band gap in HSE06 is 1.05 eV, and without phonons nothing is absorbed between the two.", "The transition across r²SCAN+U's least direct gap is weak: its Kane energy 2|p|²/m is 0.11 eV, as a mean over polarisations. No transition at that point up to 3.0 eV higher has a mean Kane energy of 1 eV. But absorption is strong just above that gap, so the transition across the least direct gap doesn't describe the edge.", "Up to 8 eV, the mean ε₂, smoothed by 0.1 eV, has peaks of 4.3 at 1.5 eV, 5.2 at 2.0 eV and 5.2 at 5.3 eV.", "Light of 589 nm lies above the direct gap, so the index there is the real part of a complex one, which we haven't tested and which can change fast with the wavelength. The mean index doesn't rise from 656 nm to 486, where it is 2.86 and 2.18, so it has no Abbe number.", "Sunlight (AM1.5G) offers 45.8 mA/cm² above the band gap of 1.05 eV, of which a film 500 nm thick on a mirror, with no reflection at its front, absorbs 30.6 by direct transitions. With only the radiative loss of a perfect absorber with that gap, a film's efficiency would be 21.0%. With so indirect a gap a real film also absorbs with a phonon's help, as silicon does, and could be far more efficient. That is as uncertain as the absorption near the edge.", "The shift exceeds the gap that it corrects, so the strength of the absorption near the edge is uncertain. Where that absorption is strong, the index is uncertain too, even at long wavelengths. In a magnet one shift for all transitions is crude, and those within an ion's own shell, which colour many such crystals, are missing.", "The remaining notes are on the crystal's structure and ground state.", "The crystal's relaxation began in space group C2 with 18 atoms in the primitive cell, and didn't keep that symmetry.", "Another structure of this formula, one from the Materials Project in space group Cm, lies 24 meV per atom below the crystal.", "The magnetic order is undecided, since the order that was lowest in rougher runs has no final run on this structure.", "The pattern of the opposed spins is in doubt, since the order that was lowest in rougher runs seems to lack a change of structure by which the ground state gained."]}, "run_times": {"this_property": ["HSE06 single point with band energies (36 atoms, 30 k-points, bands at 10 k-points, spin-polarised): 3.3 min on 32 vCPUs (Intel Xeon).", "r²SCAN+U single point with independent-particle optics (36 atoms, 256 k-points, 128-point k-mesh for the optics, 318 bands, k·p interpolation between the k-points, spin-polarised): 15 min on 16 vCPUs (Intel Xeon).", "r²SCAN+U single point with independent-particle optics (36 atoms, 256 k-points, 1 k-point for the optics, 104 empty bands, spin-polarised): 30 min on 16 vCPUs (Intel Xeon).", "Together these used 14 vCPU-hours."]}}